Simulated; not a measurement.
{"formula": "Ni4IrPd", "space_group": "P4/mmm", "property": "orbital make-up of the electronic states", "method": {"name": "r²SCAN, with Löwdin's projections of the states", "program": "our DFT code", "known_error": "In our tests on 61 crystals, our DFT code and VASP agreed within 0.05 eV on a centre and 1 point on a share nine times in ten, but another choice of orbitals often changes a share by 10 to 60% of itself, and typically moves a centre by 0.1 eV, or by 0.3 for an early metal's d and 0.7 for a metal's p."}, "notes": ["Our DFT code projects the states on free atoms' orbitals, made orthogonal by Löwdin's method, and our own script averages over energy, so counts and shares are approximate.", "A shell's centre is the mean energy of the middle 80% of its filled states, over all its element's atoms, and its marks are the means around their 10% and 90% points. Its count includes its share of the bonds, so a formally empty shell has one too.", "Energies are from the Fermi level, and states are counted down to −12 eV. A shell may have gaps between its marks, so its centre is a mean and needn't be a level. Weight in a distant band can pull a mark far out, and the centre too.", "Densities of states are of both spins, and are converged to about 5%, except beside narrow peaks and in dips. Those at the Fermi level are averaged over about 0.1 eV, so beside a steep edge they take in its tail.", "The rest of the states lies in shells that aren't named, such as most elements' outer s, or in no orbital, as between the atoms. Most metals' empty p shells aren't projected on, so their neighbours' counts and shares take in part of that weight.", "These states are calculated without spin–orbit coupling, which would split Ir 5d.", "The remaining notes are on the crystal's structure and ground state.", "r²SCAN can give a metal moments that are too large, or that the real one lacks, and can choose the wrong order."], "values": {"filled_shells": {"Ni 3d": {"electrons_per_atom": 8.8, "centre_eV": -2.18, "lower_mark_eV": -4.2, "upper_mark_eV": -0.6}, "Ir 5d": {"electrons_per_atom": 8.0, "centre_eV": -3.6, "lower_mark_eV": -6.2, "upper_mark_eV": -0.6}, "Pd 4d": {"electrons_per_atom": 9.3, "centre_eV": -3.35, "lower_mark_eV": -5.4, "upper_mark_eV": -1.0}}, "states_at_the_fermi_level_per_eV_per_atom": 1.39, "mean_states_per_eV_per_atom_in_ranges_from_the_fermi_level": {"−1.5 to 0 eV": 1.78, "−0.3 to 0 eV": 1.3, "0 to 0.3 eV": 1.19, "0 to 1.5 eV": 0.7}, "shares_at_the_fermi_level_percent": {"Ni 3d": 72, "Ir 5d": 13, "Pd 4d": 9, "the rest": 6}, "states_at_the_fermi_level_per_eV_per_atom_of_its_element": {"Ni 3d": 1.49, "Ir 5d": 1.12, "Pd 4d": 0.76}}, "structure": {"cell": {"a": 2.616, "c": 10.575}, "sites": [["Ni", "2g", 0, 0, 0.3249], ["Ni", "2h", 0.5, 0.5, 0.1711], ["Ir", "1a", 0, 0, 0], ["Pd", "1d", 0.5, 0.5, 0.5]], "relaxed_in": "r²SCAN", "starting_structure": "a calculated one from the Alexandria database"}, "ground_state": {"method": "r²SCAN", "program": "our DFT code", "energy_above_hull_meV_per_atom": 69, "magnetic_order": "ferromagnetic"}, "notes_on_the_results": {"notes": ["Within 1.5 eV of the Fermi level the density of states, per eV and atom and averaged over about 0.1 eV, is highest (2.65) at −1.20 eV. Within 1.5 eV of the Fermi level it is lowest (0.29) at the upper end of that range."]}, "run_times": {"this_property": ["Our DFT code, r²SCAN single point with density of states, 2 runs (6 atoms, 4,375-point k-mesh for the density of states, spin-polarised): 27 s (676 k-points) and 40 s (2,000 k-points) on 16 vCPUs (AMD EPYC)."]}}